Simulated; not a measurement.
{"fragment": "SiHI3", "formula": "SiHI3", "face": "TiSi(210)", "about": "Part of a network of reactions for the thermal atomic layer deposition of TiSi on itself. The slab was cut from the crystal at rev-vdW-DF2's lattice (a = 6.520, b = 3.632, c = 4.994 Å), and is 8.2 Å thick, with its lowest 56% of atoms held and Si outermost. In rev-vdW-DF2 it had the lowest surface energy of 38 endings of 9 low-index faces that aren't polar, each in its smallest cell, at chemical potentials midway between those of the film's equilibria with its two neighbouring solids. In rev-vdW-DF2's tests of this slab with Cl, CO and an adatom, a finer k-mesh than the energies' moved an energy of adsorption by up to 0.005 eV (0.3%), a wider cell (where the site was the same) by 0.006 eV (0.4%), and more held layers by 0.03 eV (1.6%), where the percentages are of those energies' mean size.", "method": "Plane-wave PAW DFT. rev-vdW-DF2 made the structures and vibrations, from starts that learned potentials proposed, and r²SCAN+rVV10, optB88-vdW and RPBE are single points on those structures. optB88-vdW is close kin to rev-vdW-DF2, so their agreement shows little, and RPBE has no dispersion, so it binds large fragments too weakly. A star marks what is adsorbed. Each fragment is alone in its cell on a clean face, where a film that grows is crowded and rough. Energies are electronic, with no zero-point energy unless they say so. The slab is Ti32Si32, with its lowest 36 atoms held, in a cell of 0.97 nm² by 25 Å, with a dipole correction. Its k-mesh is 2×2 shifted for structures and 3×3 shifted for energies, which are extrapolated from a Gaussian smearing of 0.2 eV. Each energy had a search for lower electronic states. rev-vdW-DF2's also tested for a magnet, and the other methods have spin only where it found one. Free molecules and solids were relaxed in rev-vdW-DF2 too, in cells and meshes of their own, and each method has one cutoff for them and the slab. Atoms count as bonded within 1.22 times the sum of their covalent radii plus 0.1 Å, and hollows of different stacking aren't told apart. Wavenumbers are with the slab held still, so by the reduced mass the stretch of a bond to one of its atoms is too low, by up to about half where that atom is much the lighter.", "search": "The learned potential PET-MAD relaxed 112 starts, which were made by bringing the free molecule down onto the face, and as that could put its centre on the slab, 48 more that were docked. It then tried 64 changes to the lowest. Another learned potential relaxed 144 more starts. DFT relaxed 3 of the proposed structures.", "known_errors": ["Against 9 binding energies of H, O and small molecules on Ru, Rh and Ir, derived from measurements, the mean absolute error was 0.33 eV (29% of the mean size) in rev-vdW-DF2, 0.49 (43%) in r²SCAN+rVV10, 0.33 (29%) in optB88-vdW and 0.29 (25%) in RPBE. In rev-vdW-DF2, all of them were too strong. RPBE's error is mostly that of NH₃ and two alkanes, which it binds too weakly or not at all. In rev-vdW-DF2, 7 differences between them of over 0.2 eV (0.61 on average) were 25% off, and 100% had the right sign. So rev-vdW-DF2 missed our pass mark (0.2 eV and 25%, with differences under 50% off and 85% right in sign). Trends between faces are barely tested. No measured case had a halogen, a precursor or a large ligand, or was on Mo or a compound.", "A random 75 early fragments were searched again, about three times as hard and from another seed. In rev-vdW-DF2 that found a state over 0.1 eV lower (3% of a mean formation energy) in 6 of them, by at most 0.8 eV. The larger ones among them had had about 50 to 65 starts on PET-MAD, where later ones have 112."], "first_starts_that_became_something_else_on_PET-MAD": {"SiHI2* + I*": 35, "SiI2* + H* + I*": 10, "SiHI* + 2 I*": 9, "SiI3* + H*": 4, "others": 4}, "adsorption_energy_eV": {"reaction": "SiHI3(g) → SiHI3*", "rev-vdW-DF2": -2.28, "r²SCAN+rVV10": -2.09, "optB88-vdW": -2.19, "RPBE": -0.49, "range": "1.79 eV, 102% of their mean size (0.19 eV without RPBE)", "signs": "agree"}, "formation_energy_eV": {"reaction": "3 HI(g) + SiH4(g) → SiHI3* + 3 H2(g)", "rev-vdW-DF2": -4.3, "r²SCAN+rVV10": -4.19, "optB88-vdW": -4.26, "RPBE": -2.3, "range": "2.00 eV, 53% of their mean size (0.11 eV without RPBE)", "signs": "agree"}, "desorption": {"about": "Whole, by detailed balance with an ideal gas, assuming that every collision sticks with no barrier, on 15 sites a nm². It may react sooner. The adsorbate's atoms vibrate harmonically on a rigid slab, with imaginary modes and those under 50 cm⁻¹ raised to that, which understates the entropy of what is loosely bound.", "°C": [200, 300, 400], "rev-vdW-DF2_zero_point_change_on_adsorbing_eV": -0.02, "free_energy_of_adsorption_at_10_Pa_eV": {"rev-vdW-DF2": [-0.97, -0.71, -0.45], "r²SCAN+rVV10": [-0.77, -0.51, -0.25], "optB88-vdW": [-0.88, -0.62, -0.36], "RPBE": [0.82, 1.08, 1.34]}, "log10_rate_constant_per_s": {"rev-vdW-DF2": [-6.7, -2.7, 0.2], "r²SCAN+rVV10": [-4.6, -0.9, 1.6], "optB88-vdW": [-5.8, -1.9, 0.8], "RPBE": [12.3, 13.1, 13.6], "range": [19.0, 15.8, 13.4], "range_without_RPBE": [2.1, 1.8, 1.4]}}, "in_rev-vdW-DF2": {"bonded": "I to 1 Ti; Si to 2 Si and 2 Ti; I to 2 Ti (×2)", "bonds_to_the_slab_Å": {"I1–Ti(s)": [2.9], "Si2–Ti(s)": [2.63, 2.89], "Si2–Si(s)": [2.81, 2.85], "I4–Ti(s)": [2.86, 3.06], "I5–Ti(s)": [2.88, 3.02]}, "own_bonds_Å": {"I1–Si2": 2.76, "Si2–H3": 1.5, "Si2–I4": 3.01, "Si2–I5": 2.82}, "bader_charge_e": -1.08, "bader_charges_e": {"I1": -0.43, "Si2": 0.8, "H3": -0.61, "I4": -0.42, "I5": -0.41}, "work_function_eV": {"clean": 4.59, "with_it": 4.66}, "d_band_centre_of_the_bonded_atoms_when_clean_eV": 1.04, "largest_move_of_a_slab_atom_Å": 0.31, "wavenumbers_cm-1": "42 47 51 61 68 77 86 95 99 140 169 220 564 697 2086", "poses_and_their_eV_above_it_on_the_structures_mesh": [["I to 1 Ti; Si to 2 Si and 2 Ti; I to 2 Ti (×2)", 0.0], ["I to 1 Ti (×2); Si to 1 Si; I to 2 Ti", 0.16]], "structure_Å": "I1 0.00 0.00 2.64; Si2 -0.30 -2.55 1.62; H3 -0.46 -3.19 2.96; I4 -3.29 -2.58 2.02; I5 2.48 -2.90 1.92; Ti(s) 0.25 -0.40 -0.23; Si(s) 0.87 -2.85 -0.96; Ti(s) -1.71 -2.75 -0.59; Si(s) -0.05 -4.86 0.04; Ti(s) -4.55 -1.52 -0.32; Ti(s) 3.20 -1.73 -0.76; Ti(s) 2.58 -4.74 -0.30"}, "doubts": ["Some of these results are doubtful; see the notes after them."], "notes_on_the_results": {"doubts": ["In DFT 1 of its 3 starts didn't stay whole, and the lowest of those became SiHI2* + I*, so this minimum may be a high and short-lived one, whose energy is no guide to how strongly the face binds it."]}, "run_times": ["a search for a fragment's poses with the learned potential PET-MAD (69 atoms): 749 s on 16 vCPUs (AMD EPYC).", "relaxations with a learned potential, and not DFT (69 atoms): 24 s on one shared H100.", "rev-vdW-DF2 relaxation of a slab, 4 runs (64 to 69 atoms): 45 to 102 s each on 16 vCPUs (AMD EPYC, Intel Xeon).", "rev-vdW-DF2 single point on a slab, with a search for lower electronic states, 3 runs (64 to 69 atoms): 60 to 229 s each on 16 vCPUs (AMD EPYC, Intel Xeon).", "r²SCAN+rVV10 single point on a slab, with a search for lower electronic states, 2 runs (64 to 69 atoms): 288 to 346 s each on 16 vCPUs (Intel Xeon).", "optB88-vdW single point on a slab, with a search for lower electronic states, 2 runs (64 to 69 atoms): 30 to 72 s each on 16 vCPUs (AMD EPYC, Intel Xeon).", "RPBE single point on a slab, with a search for lower electronic states, 2 runs (64 to 69 atoms): 28 to 32 s each on 16 vCPUs (AMD EPYC, Intel Xeon).", "rev-vdW-DF2 force constants of an adsorbate by finite differences in the DFT code (69 atoms): 765 s on 16 vCPUs (Intel Xeon)."]}